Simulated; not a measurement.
{"formula": "Ag3InGa8Se14", "space_group": "Cm", "property": "spin–orbit splittings at the band edges", "method": {"name": "r²SCAN with spin–orbit coupling", "program": "dft", "known_error": "In our tests on 11 semiconductors with no atom heavier than tellurium, r²SCAN's split-off energies were typically 5% under the measured ones (in Carrier and Wei, arXiv:cond-mat/0403409), while its gaps are usually too narrow, and its spin splittings have had only one test against measurement (Sakano et al., arXiv:1205.3005)."}, "notes": ["The bands, and so the gap, were made self-consistent with spin–orbit coupling, with no atom moved.", "Coordinates of k are in the reciprocal axes of the conventional cell.", "The remaining notes are on the crystal's structure and ground state.", "r²SCAN+rVV10 puts Cu's and Ag's filled d levels too high, so such a compound's gap is typically 0.6 to 1.1 eV too narrow, and can close."], "values": {"r²SCAN_gap_without_the_coupling_eV": 1.97, "r²SCAN_gap_with_the_coupling_eV": 1.96, "valence_top_at": "near k = (0.4, 0.4, −0.02)", "conduction_bottom_at": "Γ", "valence_spin_splitting_meV": 13, "valence_spin_splitting_coefficient_α_eV_Å": 0.18, "conduction_spin_splitting_meV": 0, "conduction_spin_splitting_coefficient_α_eV_Å": 0.09}, "structure": {"cell": {"a": 12.87, "b": 11.66, "c": 9.647, "beta": 115.99}, "sites": [["Ag", "2a", 0, 0, 0], ["Ag", "2a", 0.2051, 0, 0.7884], ["Ag", "2a", 0.4215, 0, 0.5436], ["In", "2a", 0.5525, 0, 0.0316], ["Ga", "4b", 0.109, 0.1666, 0.3664], ["Ga", "4b", 0.2011, 0.3305, 0.7697], ["Ga", "4b", 0.3039, 0.1651, 0.1619], ["Ga", "4b", 0.4055, 0.3293, 0.5651], ["Se", "2a", 0.2037, 0, 0.5094], ["Se", "2a", 0.4219, 0, 0.2768], ["Se", "2a", 0.7744, 0, 0.9237], ["Se", "2a", 0.9845, 0, 0.7104], ["Se", "4b", 0.0044, 0.325, 0.7312], ["Se", "4b", 0.1084, 0.1941, 0.1208], ["Se", "4b", 0.2017, 0.3383, 0.5147], ["Se", "4b", 0.3235, 0.1805, 0.926], ["Se", "4b", 0.404, 0.3386, 0.3123]], "relaxed_in": "r²SCAN+rVV10", "starting_structure": "a guess, made by putting other elements into another crystal's structure, and relaxing or resizing it with learned potentials"}, "ground_state": {"method": "r²SCAN+rVV10", "program": "dft", "energy_above_hull_meV_per_atom": 5, "magnetic_order": "none"}, "notes_on_the_results": {"notes": ["Without the coupling, neither edge is a threefold level that lies clear of the other bands, so no split-off energy is given.", "Spins at the valence edge: the band's two branches lie 13 meV apart. The edge lies 0.086 Å⁻¹ from the zone-boundary point k = (0.5, 0.5, 0), where time reversal makes them meet, and 3.4 meV higher than the band there. Near that point they part by 2αk, with a linear coefficient α of 0.18 eV Å roughly along [3 −1 −1], 0.08 roughly along [1 −1 3], and next to nothing at right angles to both. The edge's offset is partly in a direction with less splitting, and parts the levels only as 0.038 Å⁻¹ would at the largest α. The spins mix Rashba's pattern with Dresselhaus's. Their component along any one axis makes up at most 85% of their squared length, with each direction of k weighted by its splitting squared. The points that are equivalent to it, or nearly, have other axes, and over them all the share is 55%. Rashba's pattern makes up 33% of the spins' squared length, with the same weights.", "Spins at the conduction edge: the band's two branches lie within 1 meV of each other. Near Γ they part by 2αk, with a linear coefficient α of 0.09 eV Å along [0 1 0], 0.07 along [3 0 −1], and next to nothing at right angles to both. The spins turn the opposite way to k as k goes round the point, in Dresselhaus's pattern. Their component along any one axis makes up at most 63% of their squared length, with each direction of k weighted by its splitting squared. Rashba's pattern makes up 2% of the spins' squared length, with the same weights."]}, "run_times": {"this_property": ["r²SCAN single point (26 atoms, 18 k-points): 34 s on 4 vCPUs (AMD EPYC).", "r²SCAN single point (26 atoms, 72 k-points): 44 s on 16 vCPUs (AMD EPYC).", "r²SCAN single point with band energies, 5 runs (26 atoms, 18 k-points): from 20 s (bands at 15 k-points) to 76 s (bands at 60 k-points) on 16 vCPUs, summing to 3.2 min.", "r²SCAN+SOC single point with band energies (26 atoms, 18 k-points, with a search for the band edges over many further k-points): 4.2 min on 16 vCPUs (AMD EPYC).", "Together these used 2.2 vCPU-hours."]}}